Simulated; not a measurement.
{"formula": "Li2ZrF6", "space_group": "P-31m", "property": "the optical frequencies, with the atoms that move in each", "method": {"name": "lattice dynamics at Γ, starting from the crystal as relaxed in HSE06+D3", "program": "our DFT code", "run_in": "HSE06+D3", "as_run": ["Our DFT code calculated the vibrations at Γ by perturbation theory in HSE06+D3, for the relaxed crystal."], "in_general": "The harmonic frequencies at the zone centre of the primitive cell are calculated in the ground state's own method and magnetic order, for a metal or an insulator. They leave out the longitudinal shift, anharmonicity and the rest of the zone, so they can't show that a crystal is stable. Against 15 or more crystals' measurements, r²SCAN's and HSE06's highest frequency was typically 2 or 3% off, more if soft. Our DFT code gives the force constants, or VASP the forces on displaced atoms, from which our own scripts take them. The scripts impose the crystal's symmetry and the acoustic sum rule, and find the modes."}, "notes": ["Our DFT code calculated the vibrations at Γ by perturbation theory in HSE06+D3, for the relaxed crystal."], "structure": {"cell": {"a": 4.921, "c": 4.625}, "sites": [["Li", "2c", "1/3", "2/3", 0], ["Zr", "1b", 0, 0, 0.5], ["F", "6k", 0.3304, 0, 0.2435]], "relaxed_in": "HSE06+D3", "starting_structure": "a measured one from the Crystallography Open Database"}, "values": {"lowest_optical_vibration_at_Γ_in_cm⁻¹": 168, "highest_vibration_at_Γ_without_the_longitudinal_shift_in_cm⁻¹": 592}, "notes_on_the_results": {"notes": ["Optical vibrations at Γ in cm⁻¹, each with the element that has the largest share of its kinetic energy: 168 (69% F), 172 (×2, 100% F), 177 (×2, 76% F), 215 (87% F), 246 (×2, 92% F), 252 (×2, 100% F), 280 (100% F), 280 (87% Li), 308 (100% F), 316 (×2, 91% Li), 342 (75% Li), 389 (×2, 89% Li), 456 (×2, 72% F), 489 (×2, 89% F), 502 (54% F), 592 (100% F). In a polar crystal these are the transverse frequencies.", "Each element's frequency in cm⁻¹, if one of its atoms moved in every primitive cell, all in step, with the other atoms held, as a root mean square over sites and directions: Li 346, Zr 268 and F 323. The root mean square of all the frequencies at Γ, with the three acoustic ones as zero, is 323 cm⁻¹."]}, "run_times": {"this_calculation": ["Our DFT code, HSE06+D3 DFPT Γ-point phonons with their ground state (9 atoms, 5×5×5 k-mesh): 1.8 min on 16 vCPUs (AMD EPYC)."]}}